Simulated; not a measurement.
{"formula": "Na6RhF12", "space_group": "P-1", "property": "electric field gradients and quadrupole couplings", "method": {"name": "r²SCAN", "program": "dft", "known_error": "In our tests on 74 crystals, none a known magnet or with a U, 83 quadrupole couplings lay typically 10% from the measured ones, but small ones can be far off, and in four salts with nearly degenerate d orbitals Fe's Mössbauer splittings were mostly 1.6 to 3 times too large."}, "notes": ["The gradients are for atoms at rest. Vzz is the tensor's principal value of largest size. A coupling is the size of eQVzz/h, for the isotope's tabulated quadrupole moment Q (Stone, IAEA, INDC(NDS)-0833, 2021). A site's number counts its element's sites in the structure's order.", "The gradients are those of the magnetic state, whose order, uneven filling of the orbitals or slight distortion can give a site a gradient or an asymmetry that the structure's symmetry forbids. Where it makes a site's atoms differ, the largest is given. An NQR line leaves out the hyperfine field of that order, which would split it.", "The remaining notes are on the crystal's structure and ground state.", "r²SCAN can choose the wrong magnetic order, or give one to a crystal that really has none."], "caution": "The crystal's structure or ground state is in some doubt; see the notes after the results.", "values": {"sites": {"Na1": {"Vzz_1e21_V_per_m2": -1.71, "asymmetry": 0.74, "Vzz_axis": "towards a neighbouring F", "isotope": "23Na", "quadrupole_coupling_size_MHz": 4.29, "highest_NQR_line_MHz": 2.33}, "Na2": {"Vzz_1e21_V_per_m2": -1.25, "asymmetry": 0.42, "Vzz_axis": "at 36° to its shortest bond (to F)", "isotope": "23Na", "quadrupole_coupling_size_MHz": 3.15, "highest_NQR_line_MHz": 1.62}, "Na3": {"Vzz_1e21_V_per_m2": -2.0, "asymmetry": 0.68, "Vzz_axis": "at 15° to its shortest bond (to F)", "isotope": "23Na", "quadrupole_coupling_size_MHz": 5.04, "highest_NQR_line_MHz": 2.71}, "Rh": {"Vzz_1e21_V_per_m2": 17.8, "asymmetry": 0.29}, "F1": {"Vzz_1e21_V_per_m2": 17.7, "asymmetry": 0.44}, "F2": {"Vzz_1e21_V_per_m2": 17.9, "asymmetry": 0.32}, "F3": {"Vzz_1e21_V_per_m2": 23.3, "asymmetry": 0.05}, "F4": {"Vzz_1e21_V_per_m2": 14.3, "asymmetry": 0.06}, "F5": {"Vzz_1e21_V_per_m2": 2.77, "asymmetry": 0.63}, "F6": {"Vzz_1e21_V_per_m2": 2.52, "asymmetry": 0.47}}}, "structure": {"cell": {"a": 6.249, "b": 6.482, "c": 6.783, "alpha": 97.74, "beta": 104.57, "gamma": 93.64}, "sites": [["Na", "2i", 0.1912, 0.6113, 0.3256], ["Na", "2i", 0.3237, 0.135, 0.5792], ["Na", "2i", 0.3848, 0.6644, 0.8518], ["Rh", "1a", 0, 0, 0], ["F", "2i", 0.002, 0.7081, 0.9221], ["F", "2i", 0.0627, 0.9554, 0.2799], ["F", "2i", 0.1306, 0.4337, 0.5818], ["F", "2i", 0.2977, 0.0349, 0.012], ["F", "2i", 0.4225, 0.818, 0.5954], ["F", "2i", 0.4604, 0.6312, 0.1782]], "relaxed_in": "r²SCAN", "starting_structure": "a calculated one from the Alexandria database"}, "ground_state": {"method": "r²SCAN", "program": "dft", "energy_above_hull_meV_per_atom": 47, "magnetic_order": "ferromagnetic", "kind_of_order_is_decided_in_this_method": false}, "notes_on_the_results": {"notes": ["The remaining notes are on the crystal's structure and ground state.", "The crystal's relaxation began in space group R-3 with 19 atoms in the primitive cell, and didn't keep that symmetry.", "The magnetic order is undecided, since the orders that were compared may have ended in different structures or states.", "Without a U, the gap in r²SCAN of a compound with moments on an open d shell can be several times too narrow.", "The ground state leaves out spin–orbit coupling, which is strong on Rh, and can change or remove the moments, and with them the order and any gap."]}, "run_times": {"this_property": ["r²SCAN single point with electric field gradients (76 atoms, 40 k-points, spin-polarised): 5.6 min on 16 vCPUs (Intel Xeon)."]}}